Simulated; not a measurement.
{"defect": "a vacancy of O", "passivant": "F", "place": "0.3 Å into the orthorhombic Hf₀.₅Zr₀.₅O₂ from interface 2, orthorhombic Hf₀.₅Zr₀.₅O₂(100) over amorphous SiO₂", "stack": "orthorhombic Hf₀.₅Zr₀.₅O₂(100) on amorphous SiO₂", "series": ["the passivants of one O vacancy (at O223, a vacancy of O) in a stack of orthorhombic Hf₀.₅Zr₀.₅O₂(100) on amorphous SiO₂, by the passivant"], "model": "The clean cell has 261 atoms and is 11.3 × 11.3 Å in the plane. It repeats 13 Å of orthorhombic Hf₀.₅Zr₀.₅O₂ and 13 Å of amorphous SiO₂, with no vacuum. The periodic stack has 13 Å of orthorhombic Hf₀.₅Zr₀.₅O₂(100), at its own lattice, and 13 Å of amorphous SiO₂, with two abrupt interfaces and no hydrogen. The crystal's longest axis is normal to the interfaces, so it is polarised along them, and not across them. The glass was melted and quenched between the crystal's faces, with springs to keep the crystal whole, on the learned potential NEP89, and then annealed on the learned potential PET-MAD, while a restraint kept the layers from polarising along the normal. This one was chosen from 8 that r²SCAN relaxed, by their energies, gaps, built-in fields and odd coordinations. It was made with Hf, of which Zr then replaced half, in an ordered pattern. r²SCAN aged it by keeping whichever of 252 local disturbances lowered it, and relaxed its atoms and its period. It is one model of many possible local structures.", "method": "Plane-wave PAW DFT in our DFT code, with waves that fade out about a cutoff of 510 eV and end at 561, the one k-point (¼, ¼, ¼) and 0.01 eV of Gaussian smearing. The meta-GGA r²SCAN and the screened hybrid HSE06 each relaxed all the atoms, at a fixed lattice. The learned potential PET-MAD, which knows no charge, relaxed 42 starts of the bare defect and 46 with the passivant, and proposed their forms. Rough neutral single points, and then the relaxed states' orbitals, suggested which charges could be stable with the Fermi level between about -0.5 and 7.0 eV on HSE06's scale below. No charge past ±4 was tried, nor past ±2 in a cell that differs from the clean one only by an O atom or an added H. r²SCAN relaxed the likeliest forms, and any that were built by rule, with the charge +2, +1 or 0 when bare and +1 or 0 with the passivant. In each charge that the bare defect or the passivated one held, it also relaxed any new form among the lowest two that another learned potential found from those forms and 32 or more distortions. For the bare and the passivated defect that search had two rounds, whose starts and forms are counted together, repeats included. The second had more and other distortions, and handed up to twice as many forms to r²SCAN. HSE06 relaxed the lowest of them, and further starts. Each charge's lowest state was then solved again with a free spin and a search for lower electronic states. A charge counts only if it stays at the defect, and its periodic images are removed by this study's own solution of Komsa and Pasquarello's model for layered dielectrics. The single points are only of the charges that HSE06 holds. So small a cell can't show a shallow level. A layer's band edges are calculated apart, in the same functional on a k-mesh, and lined up by the potential at its inner atoms. They are the bulk material's, and lack a thin layer's confinement, though a monolayer's are those of the lone sheet. A crystal's have r²SCAN's shift from spin–orbit coupling, which nothing else has, and a glass's lie in the tails of its bands. No energy has vibrations or temperature.", "known_errors": "Against 10 measured activation energies of H₂'s reaction with dangling bonds and of the H's loss, with zero-point terms, HSE06 was 0.35 eV off on average (16% of their size). That missed our marks, but beat predicting no change between like cases. The others' mean misses were: HISS 0.36 eV (17%), r²SCAN 0.39 eV (18%). At the Si and Ge of a channel, its barriers counted from H₂ in the gas were on average 0.33 eV too low (21%), and its energies to free an H atom 0.48 eV too high (18%). Some of the measured barriers count from H₂ dissolved in the oxide, which could move that first error by 0.1 eV (6%) either way. Those are all in Si, SiGe, SiC or SiO₂, and no other material's, passivant's or step's energy was checked. r²SCAN's anharmonic X–H stretches were on average 2.6% from 12 measured ones, some of them on free surfaces. That failed our check, as it did no better between like cases than predicting no change. Against 10 measured levels of dangling bonds at Si and SiC under SiO₂, HSE06 was 0.58 eV off on average (28% of the gap). That failed our check, as it did no better between like cases than predicting no change. On Si its +1/0 levels were on average 0.31 eV too low (28%), and its 0/−1 levels 0.13 eV too high (12%). On SiC those of a C adatom over a second-layer C, which may not be the measured centre, were 2.01 eV too high (62%). Against 46 measured levels of main-group defects in bulk crystals, placed in the middle of such stacks' channels, HSE06 gave a value for 43, and was 0.13 eV off on average (7% of the gap). That missed our marks, but beat predicting no change between like cases. Against 24 measured levels of transition metals placed likewise, HSE06 was 0.18 eV off on average (13% of the gap). That passed our check. Against 9 measured levels in insulators, which are less surely assigned, HSE06 gave a value for 7, and was 0.54 eV off on average (8% of the insulator's calculated gap), mostly too low. That missed our marks, but beat predicting no change between like cases. Against 36 measured valence offsets at insulators, HSE06 was 0.73 eV off on average (36% of their size), mostly too low. That missed our marks, but beat predicting no change between like cases. HSE06's isotropic hyperfine couplings were a median of 22% from 9 measured ones. That missed our marks, but beat predicting no change between like cases. A 4×4 k-mesh moved r²SCAN's formation energies of seven defects by up to 0.03 eV (about 1%) in a stack on Si that is 12 Å wide, and a Si vacancy's by 0.18 eV (about 5%) in one of 11 Å. The search for forms had one round unless the method says two, and it can miss a lower one, above all in a glass. After one round, a harder search put some charge over 0.1 eV lower in r²SCAN in 18 of 70 random defects, by 0.55 eV on average (19% of those formation energies) and up to 1.3. After two, a third round did so in 8 of 50 others, by 0.47 eV on average (23% of those formation energies) and up to 1.0. A state with fewer than two unpaired electrons had our DFT code's light search for lower electronic states, and its standard one lowered none of 180 such states. In 139 defects, VASP's r²SCAN levels on the same structures differed by 0.02 eV on average (0.8% of the first layer's HSE06 gap). In 73 cases drawn at random, a wider search from another seed found a passivated form over 0.1 eV lower in r²SCAN for 21, by up to 3.44 eV (74% of its binding energy). In 69 cases, VASP's r²SCAN binding energy on the same structures differed by 0.03 eV on average (0.5%).", "notes": ["In HSE06's charge +1 the passivated vacancy has moved or spread, by the test that the bare one has. Such a charge's energies and levels include that rearrangement.", "The lone interstitial: In HSE06's charge −1 it brings the new bond Si164–F262. Charge +1 is lower in part of the gap, with holes in a new bond between two of the stack's anions beside the F.", "Where a charge has rebonded, that goes into its binding and reaction energies too.", "Bare: In HSE06's charge +2 and +1 every held start rebonded, so that the defect left the site at which it was made, or spread into the glass. A level to a charge that stayed includes that rearrangement, which needn't be undone when the carrier returns.", "With the passivant: In HSE06 these atoms have left their sites in the clean stack, by up to 1.6 Å: in charge +1, O124. The energies and levels of such a charge include that rearrangement.", "With the passivant: Other charges were tried only in r²SCAN, which gave none that HSE06 took up. This cell can't show a shallow level."], "conventions": "Edges, levels and orbitals count from each functional's own valence edge of orthorhombic Hf₀.₅Zr₀.₅O₂, where that layer comes nearest to the bare defect, though a lone interstitial inside that layer counts from the edge at its own place. A built-in field makes that edge vary with depth, which moves any energy that changes the charge. A binding energy is what it takes to remove the passivant, and a reaction energy is negative where passivation gives energy off. An energy at an edge or at mid-gap has the Fermi level there in orthorhombic Hf₀.₅Zr₀.₅O₂, and each defect in its lowest held charge. Atoms keep their numbers in the clean stack, added ones follow those, and z runs across the layers. Each near atom is at its periodic image nearest the defect, so a bond may cross the cell's edge. An IAO charge is an atom's charge in our DFT code's intrinsic atomic orbitals.", "band_edges_eV": {"HSE06": {"orthorhombic Hf₀.₅Zr₀.₅O₂": {"valence": 0.0, "conduction": 5.57}, "amorphous SiO₂": {"valence": -0.45, "conduction": 7.02}}, "HISS": {"orthorhombic Hf₀.₅Zr₀.₅O₂": {"valence": 0.0, "conduction": 6.44}, "amorphous SiO₂": {"valence": -0.48, "conduction": 8.07}}, "TASK": {"orthorhombic Hf₀.₅Zr₀.₅O₂": {"valence": 0.0, "conduction": 5.2}, "amorphous SiO₂": {"valence": -0.43, "conduction": 8.06}}, "r²SCAN": {"orthorhombic Hf₀.₅Zr₀.₅O₂": {"valence": 0.0, "conduction": 4.45}, "amorphous SiO₂": {"valence": -0.35, "conduction": 6.01}}, "G₀W₀ from HSE06, in the bulk crystal, on HSE06's scale, with no like correction to the defect's levels": {"known_error": "G₀W₀'s edges aren't shown to be better than the hybrids'. It has no vertex terms or vibrations, its gap of Si is 1.41 eV, or 26% over the 1.12 measured at room temperature, and a start from r²SCAN made seven crystals' gaps 6 to 15% narrower.", "orthorhombic Hf₀.₅Zr₀.₅O₂": {"valence": -0.77, "conduction": 5.62}}}, "binding_energy_eV": {"against a free F atom": {"with both in charge +1": {"HSE06": 6.09, "HISS": 6.36, "r²SCAN": 6.33}, "at the valence edge": {"HSE06": 1.66, "HISS": 1.27, "r²SCAN": 2.67}, "at mid-gap": {"HSE06": 4.44, "HISS": 4.49, "r²SCAN": 4.89}, "at the conduction edge": {"HSE06": 3.17, "HISS": 3.03, "r²SCAN": 4.3}}, "against interstitial F, as found at one place 5.9 Å into the amorphous SiO₂": {"at the valence edge, with that as the fluoride ion": {"HSE06": 2.27, "r²SCAN": 2.25}, "at mid-gap, with that as the fluoride ion": {"HSE06": 2.27, "r²SCAN": 2.25}, "at the conduction edge, with that as the fluoride ion": {"HSE06": -1.79, "r²SCAN": -0.57}, "at the valence edge, with that in its lowest charge, which in HSE06 is +1": {"r²SCAN": 1.21}}}, "reaction_energy_at_mid-gap_eV": {"exchanging atoms with F₂ molecules": {"HSE06": -3.67, "HISS": -3.84, "r²SCAN": -4.04}, "from HF, giving off 1/2 H₂": {"r²SCAN": -1.22}}, "effect on the gap of orthorhombic Hf₀.₅Zr₀.₅O₂": {"bare, it has a deep level in the gap, with a charge that has rebonded; with the passivant, it has the charge +1 across the gap, as a fixed charge or an ionised donor": ["HSE06", "HISS", "r²SCAN"]}, "lowest_held_charges_as_the_Fermi_level_rises_through_that_gap": {"bare": {"HSE06": ["+2", "0", "−1", "−2"], "HISS": ["+2", "0", "−1", "−2"], "TASK": ["+2", "0", "−1", "−2"], "r²SCAN": ["+2", "0"]}, "passivated": {"HSE06": ["+1"], "HISS": ["+1"], "r²SCAN": ["+1"]}}, "charge_transition_levels_eV": {"bare": {"+2/+1, which are never the lowest together in HSE06": {"HSE06": 4.43, "HISS": 5.09, "TASK": 4.17, "r²SCAN": 3.66}, "+2/0": {"HSE06": 3.84, "HISS": 4.52, "TASK": 3.43, "r²SCAN": 3.04}, "+1/0, which are never the lowest together in HSE06": {"HSE06": 3.24, "HISS": 3.95, "TASK": 2.7, "r²SCAN": 2.43}, "0/−1": {"HSE06": 5.09, "HISS": 5.8, "TASK": 4.66}, "−1/−2": {"HSE06": 5.44, "HISS": 6.24, "TASK": 4.77}}, "passivated": "No deep level was found."}, "agreement_of_the_functionals": {"spread_of_the_binding_energy_at_mid-gap": "0.45 eV, or 10% of HSE06's binding energy", "all_give_the_reaction_with_the_elements_one_sign": true, "all_give_one_effect_on_the_gap": true}, "bare_at_mid-gap_in_HSE06": [{"charge": "+2", "net_spin_moment_mu_B": 0, "atoms": [{"atom": "Si174", "bonds_angstrom": {"O258": 1.583, "O227": 1.615, "O261": 1.627, "O124": 1.666}, "bond_angles_degrees": [97.9, 98.4, 109.5, 115.2, 115.7, 118.9], "iao_charge": 1.76, "iao_charge_in_the_clean_stack": 1.75}, {"atom": "Hf6", "bonds_angstrom": {"O113": 2.058, "O200": 2.074, "O96": 2.083, "O104": 2.092, "O124": 2.137, "O249": 2.291, "O227": 2.455}, "iao_charge": 1.59, "iao_charge_in_the_clean_stack": 1.57}, {"atom": "Zr1", "bonds_angstrom": {"O125": 1.967, "O227": 2.07, "O251": 2.079, "O150": 2.106, "O108": 2.18, "O111": 2.253}, "iao_charge": 1.67, "iao_charge_in_the_clean_stack": 1.67}, {"atom": "Hf8", "bonds_angstrom": {"O136": 1.92, "O122": 2.004, "O111": 2.058, "O261": 2.073, "O93": 2.224, "O110": 2.376}, "iao_charge": 1.53, "iao_charge_in_the_clean_stack": 1.54}, {"atom": "O227", "bonds_angstrom": {"Si174": 1.615, "Zr1": 2.07, "Hf6": 2.455}, "bond_angles_degrees": [92.1, 113.2, 142.1], "iao_charge": -0.87, "iao_charge_in_the_clean_stack": -0.86}, {"atom": "Hf9", "bonds_angstrom": {"O123": 2.021, "O230": 2.034, "O248": 2.077, "O139": 2.23, "O112": 2.257, "O102": 2.277, "O188": 2.303}, "iao_charge": 1.63, "iao_charge_in_the_clean_stack": 1.64}, {"atom": "O91", "bonds_angstrom": {"Zr13": 1.973, "Hf20": 1.977}, "bond_angles_degrees": [132.2], "iao_charge": -0.75, "iao_charge_in_the_clean_stack": -0.78}, {"atom": "Zr11", "bonds_angstrom": {"O89": 1.973, "O78": 2.016, "O104": 2.135, "O99": 2.161, "O116": 2.179, "O65": 2.209, "O54": 2.404}, "iao_charge": 1.59, "iao_charge_in_the_clean_stack": 1.61}], "distances_across_the_defect_angstrom": {"Si174–Hf6": 2.99, "Si174–Zr1": 3.49, "Hf6–Zr1": 3.78}, "new_bonds_angstrom": {"Zr5–O95": 2.4, "Hf6–O227": 2.45, "Zr11–O54": 2.4, "O124–Si174": 1.67}, "broken_bonds_angstrom": {"Hf8–O227": 3.62, "Hf9–O91": 2.97, "Zr11–O124": 3.96}, "largest_move_of_a_host_atom_angstrom": {"within 5 Å": 2.08, "beyond": 0.58}, "included_correction_for_periodic_images_eV": 0.05}], "passivated_in_HSE06": [{"charge": "+1", "net_spin_moment_mu_B": 0, "atoms": [{"atom": "F262", "bonds_angstrom": {"Hf6": 2.066, "Zr1": 2.114}, "bond_angles_degrees": [134.5], "iao_charge": -0.47}, {"atom": "Zr4", "bonds_angstrom": {"O122": 2.019, "O208": 2.047, "O113": 2.181, "O109": 2.213, "O248": 2.247, "O200": 2.252, "O91": 2.253}, "iao_charge": 1.67, "iao_charge_in_the_clean_stack": 1.66}, {"atom": "O143", "bonds_angstrom": {"Si151": 1.635, "Hf10": 1.939}, "bond_angles_degrees": [165.6], "iao_charge": -0.8, "iao_charge_in_the_clean_stack": -0.81}, {"atom": "Hf9", "bonds_angstrom": {"O230": 2.02, "O248": 2.034, "O123": 2.042, "O139": 2.214, "O188": 2.221, "O102": 2.234, "O112": 2.29}, "iao_charge": 1.59, "iao_charge_in_the_clean_stack": 1.64}, {"atom": "O91", "bonds_angstrom": {"Zr13": 2.044, "Hf20": 2.051, "Zr4": 2.253}, "bond_angles_degrees": [101.4, 112.7, 130.3], "iao_charge": -0.77, "iao_charge_in_the_clean_stack": -0.78}, {"atom": "Hf10", "bonds_angstrom": {"O143": 1.939, "O203": 2.084, "O125": 2.11, "O216": 2.185, "O150": 2.186, "O114": 2.386, "O109": 2.49}, "iao_charge": 1.64, "iao_charge_in_the_clean_stack": 1.65}, {"atom": "O95", "bonds_angstrom": {"Hf16": 2.008, "Zr14": 2.07, "Zr5": 2.232}, "bond_angles_degrees": [102.1, 109.0, 128.7], "iao_charge": -0.79, "iao_charge_in_the_clean_stack": -0.83}, {"atom": "Zr11", "bonds_angstrom": {"O89": 1.974, "O78": 2.02, "O104": 2.112, "O116": 2.164, "O99": 2.168, "O65": 2.219, "O54": 2.429}, "iao_charge": 1.59, "iao_charge_in_the_clean_stack": 1.61}], "new_bonds_angstrom": {"Zr1–F262": 2.11, "Zr4–O91": 2.25, "Zr5–O95": 2.23, "Hf6–F262": 2.07, "Zr11–O54": 2.43, "O124–Si174": 1.66}, "broken_bonds_angstrom": {"Zr4–O143": 2.83, "Hf9–O91": 3.24, "Hf10–O95": 2.94, "Zr11–O124": 4.09}, "largest_move_of_a_host_atom_angstrom": {"within 5 Å": 1.56, "beyond": 0.65}, "included_correction_for_periodic_images_eV": -0.02, "near_atoms_angstrom": {"F262": [0.0, 0.0, 0.0], "Hf6": [0.36, -1.83, 0.88], "Zr1": [-0.9, 1.8, 0.64], "O200": [1.91, -1.38, -0.44], "O227": [-2.32, 0.58, -0.37], "O150": [0.58, 2.46, -0.69], "O124": [-1.59, -2.08, 0.12], "O96": [-0.43, -0.55, 2.53], "O125": [0.89, 1.82, 1.69], "Si174": [-2.35, -0.96, -0.84], "O113": [1.9, -1.29, 2.07], "O143": [2.95, 1.2, -0.86], "O258": [-2.08, -1.23, -2.38], "O111": [-2.58, 1.09, 2.11], "Zr15": [1.37, 0.51, 3.2], "Hf10": [2.44, 2.54, 0.45], "Si170": [2.36, -2.87, -0.93], "Zr4": [3.68, -0.92, 0.87], "O109": [3.2, 0.85, 2.11], "O104": [0.44, -3.4, 2.33], "Si151": [3.71, 0.29, -1.99], "O208": [4.54, -0.63, -0.97], "O203": [1.67, 4.41, -0.04], "O248": [3.75, -2.96, -0.07], "Hf20": [2.29, -2.76, 3.62], "O89": [-1.97, -2.43, 4.19], "O91": [4.02, -2.33, 2.6], "Hf16": [0.13, 3.94, 3.69], "O95": [1.75, 4.42, 2.6], "O216": [4.23, 3.52, -0.34], "O114": [4.04, 3.2, 2.1], "Zr5": [1.14, -5.33, 1.14], "Zr11": [-1.07, -4.1, 3.64], "O99": [-2.75, -4.49, 2.33], "O122": [5.53, -0.5, 1.58], "O65": [0.54, -3.33, 4.96], "O123": [3.08, -4.98, 1.58], "O116": [-0.49, 5.59, 2.34], "O188": [-4.92, -3.73, -0.74], "O112": [-5.13, -3.57, 1.89], "Zr13": [-5.47, -1.71, 3.28], "Hf9": [4.76, -4.65, 0.46], "O230": [3.9, -5.41, -1.21], "Zr14": [3.6, 5.06, 3.25], "O139": [-5.04, 5.19, -0.24], "O78": [-0.52, -5.66, 4.8], "O54": [-2.93, -4.75, 5.05], "O102": [5.37, 5.42, 2.2]}}], "higher_forms_with_the_passivant": {"charge +1": {"HSE06": [{"eV_higher": 0.11, "net_spin_moment_mu_B": 0, "new_bonds_angstrom": {"Zr5–O95": 2.45, "Hf6–F262": 2.25, "Si174–F262": 1.63}, "broken_bonds_angstrom": {"Hf8–O227": 3.12}}], "r²SCAN": [{"eV_higher": 0.12, "net_spin_moment_mu_B": 0, "new_bonds_angstrom": {"Hf6–F262": 2.2, "Si174–F262": 1.64}}]}}, "charges_tried_and_not_held_with_the_passivant": {"r²SCAN": {"0": "an electron lay in the stack's own empty states, wholly or in part"}}, "run_times": ["r²SCAN relaxation in our DFT code, 45 runs (260 to 262 atoms): 148 to 1,792 s each on 16 vCPUs (AMD EPYC, AMD EPYC 9755, AMD EPYC 9R45, Intel Xeon, Intel Xeon 6975P-C, Intel Xeon Platinum 8375C).", "search of the defect's forms with the learned potential PET-MAD, 6 runs (260 to 262 atoms): 222 to 654 s each on 16 vCPUs (AMD EPYC, Intel Xeon).", "r²SCAN single point with a search for lower states in our DFT code, 6 runs (260 to 262 atoms): 239 to 1,043 s each on 16 vCPUs (AMD EPYC, Intel Xeon).", "r²SCAN rough single points on the proposed forms in our DFT code, 10 runs (260 to 262 atoms): 75 to 1,507 s each on 16 vCPUs (AMD EPYC, Intel Xeon).", "relaxations with a learned potential, and not DFT, 14 runs (260 to 262 atoms): 6 to 19 s each on one shared H100.", "HSE06 relaxation in our DFT code, 5 runs (260 to 262 atoms): 543 to 704 s each on 16 vCPUs (AMD EPYC, Intel Xeon).", "HSE06 single point with a search for lower states in our DFT code, 6 runs (260 to 261 atoms): 49 to 67 s each on one H200.", "HSE06 relaxation in our DFT code, 4 runs (260 atoms): 34 to 63 s each on one H200.", "HISS single point with a search for lower states in our DFT code, 5 runs (260 atoms): 67 to 160 s each on one H200.", "HISS single point with a search for lower states in our DFT code, 2 runs (261 atoms): 73 to 76 s each on one H100.", "TASK single point with a search for lower states in our DFT code, 6 runs (260 to 261 atoms): 261 to 1,144 s each on 16 vCPUs (AMD EPYC, Intel Xeon).", "r²SCAN relaxation in our DFT code, 7 runs (261 atoms): 14 to 36 s each on one H100.", "r²SCAN single point with a search for lower states in our DFT code, 5 runs (261 to 262 atoms): 17 to 42 s each on one H100.", "HSE06 relaxation in our DFT code, 3 runs (261 to 262 atoms): 29 to 49 s each on one H100.", "HSE06 single point with a search for lower states in our DFT code (261 atoms): 56 s on one H100.", "HSE06 relaxation in our DFT code (262 atoms): 957 s on 32 vCPUs (Intel Xeon).", "HSE06 single point with a search for lower states in our DFT code, 3 runs (262 atoms): 1,470 to 2,971 s each on 32 vCPUs (Intel Xeon)."]}